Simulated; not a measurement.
{"formula": "MnFe2O4", "space_group": "Fd-3m", "property": "relaxed structure and ground state", "method": {"name": "rVV10", "program": "VASP 6.6.1", "in_general": "The crystal is relaxed with density functional theory in VASP, a plane-wave PAW code, using rVV10, a nonlocal van der Waals functional, with spin. DFT starts from a learned potential's guess (PET-MAD or PET-OMat) where that lies near the starting structure, and from the starting structure too where the guess goes far. A few collinear magnetic orders are tried wherever a moment survives, and the relaxation keeps the starting symmetry unless such an order lowers it. All this is at 0 K, for perfectly ordered crystals, without zero-point energy, spin–orbit coupling or a Hubbard U. VASP gives the energies, forces and stresses, and our own optimiser moves the atoms and the cell, with the stress corrected for the finite cutoff.", "caveats": ["This functional's exchange is a GGA's, which makes a magnetic insulator's gap far too narrow, or closes it. In our test rev-vdW-DF2 gave NiCl₂ 1.0 eV, where HSE06 gave 4.2.", "The ground state's runs didn't search the filling of the open d or f shell, so a state of lower energy, perhaps with a gap, may have been missed.", "It is calculated as a normal spinel, with all the Mn on the tetrahedral sites. Real samples are partly inverted."]}, "notes": ["This functional's exchange is a GGA's, which makes a magnetic insulator's gap far too narrow, or closes it. In our test rev-vdW-DF2 gave NiCl₂ 1.0 eV, where HSE06 gave 4.2."], "values": {"volume_Å3_per_atom": 10.84, "density_g_per_cm3": 5.05, "formation_energy_eV_per_atom": -1.492, "band_gap_eV": 0.0, "magnetic_order": "ferrimagnetic", "net_spin_moment_μB_per_formula_unit": 5.0, "largest_atomic_spin_moment_μB": 3.56}, "structure": {"origin_choice": 2, "cell": {"a": 8.467}, "sites": [["Mn", "8a", 0.125, 0.125, 0.125], ["Fe", "16d", 0.5, 0.5, 0.5], ["O", "32e", 0.2547, 0.2547, 0.2547]], "relaxed_in": "rVV10", "starting_structure": "a measured one from the Crystallography Open Database", "before_relaxation": {"space_group": "Fd-3m", "origin_choice": 2, "cell": {"a": 8.498}, "sites": [["Mn", "8a", 0.125, 0.125, 0.125], ["Fe", "16d", 0.5, 0.5, 0.5], ["O", "32e", 0.2639, 0.2639, 0.2639]]}}, "measured": ["The calculation began from the structure of COD 1528316 (Antic et al., The Journal of Physical Chemistry B, 2004)."], "notes_on_the_results": {"notes": ["Relaxed MnFe₂O₄: space group Fd-3m, 14 atoms in the primitive cell, 10.84 Å³ per atom, 5.05 g/cm³", "Neighbours: Mn has 4 O at 1.90 Å [MnO₄ tetrahedron]. Fe has 6 O at 2.08 Å [FeO₆ octahedron]. O has 1 Mn at 1.90 Å and 3 Fe at 2.08 Å. The shortest Fe–Fe distance is 2.99 Å, Mn–Fe 3.51 Å and Mn–Mn 3.67 Å.", "Formation energy: −1.492 eV per atom, from antiferromagnetic γ-Mn (space group I4/mmm, not its usual form), ferromagnetic bcc Fe (space group Im-3m) and O₂ molecules.", "Magnetism: ferrimagnetic, with a net moment of 5.00 μB per formula unit (μ₀M = 0.768 T). Spins are parallel out to 2.99 Å, and opposed in all of the Fe–Mn pairs at 3.51 Å and in none of the Mn–Mn pairs at 3.67 Å. The moments within atomic spheres, whose radii are about 0.4 of each atom's shortest bond and so grow with it, are Mn −2.96, Fe 3.56, O 0.21 μB.", "This is the lowest state found from 30 collinear starts. On one structure close to the final one, rougher runs with fewer k-points give the states these energies in meV per Mn or Fe atom, by the share of pairs that are opposed: this order (none of Fe–Fe at 2.99 Å, all of Fe–Mn at 3.51 Å and none of Mn–Mn at 3.67 Å), −317; 2/3 of Fe–Fe at 2.99 Å, half of Fe–Mn at 3.51 Å and half of Mn–Mn at 3.67 Å, −151; 2/3 of Fe–Fe at 2.99 Å, half of Fe–Mn at 3.51 Å and none of Mn–Mn at 3.67 Å, −147; parallel, 0. With each relaxed and with the full k-points, this state lies 98 meV per Mn or Fe atom below parallel spins. The list leaves out further states, from −143 up.", "The Mn and Fe ions lie on a symmetry axis with their d level partly filled. Uniform strains that split it led to no clearly lower state, but no run started from a Jahn–Teller distortion that alternates from ion to ion. So rVV10 could have missed a gap that needs such a distortion, or an order of the orbitals or charges.", "Band gap (rVV10): none, as the valence and conduction bands overlap, by at least 0.11 eV. The density of states at the Fermi level, averaged over about 0.1 eV, is 0.28 per eV per atom. Its spin polarisation is 100%, in favour of the minority spin. It is a half-metal: the majority spin has a gap of 2.01 eV, with the Fermi level 0.17 eV above the gap's lower edge."]}, "run_times": {"this_calculation": ["VASP, rVV10 single point, 34 runs (14 atoms, spin-polarised): from 52 s (3×3×3 k-mesh, light settings) to 50 min (4×4×4 k-mesh, light settings) on 16 vCPUs, summing to 6.0 h.", "VASP, rVV10 single point, 3 runs (28 atoms, spin-polarised, light settings): from 4.7 min (54 k-points) to 99 min (64 k-points) on 32 vCPUs (Intel Xeon), summing to 2.0 h.", "The learned potential PET-OMat, finite-difference Hessian to precondition DFT's relaxation, 8 runs (14 atoms): 8 to 25 s each on 4 vCPUs, summing to 94 s.", "VASP, rVV10 relaxation, 8 runs (14 atoms, spin-polarised): from 7.5 min (5×5×5 k-mesh, 5 steps) to 1.9 h (5×5×5 k-mesh, 7 steps) on 16 vCPUs, summing to 3.9 h.", "VASP, rVV10 single point with band energies (14 atoms, 7×7×7 k-mesh, bands at 231 k-points, spin-polarised): 23 min on 16 vCPUs (AMD EPYC).", "Together these used 229 vCPU-hours."]}}